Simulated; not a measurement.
{"formula": "Au2PbP2", "space_group": "Cmcm", "property": "band gap", "method": {"name": "HSE06, without phonons or spin–orbit coupling, but for the values that name the coupling", "program": "dft", "known_error": "In our tests HSE06 closed several narrow gaps, of up to 0.3 eV, and an optical one of 0.75 eV. A zero can also be false where the real crystal has a lower symmetry."}, "values": {"band_gap_eV": 0.0, "band_gap_with_spin_orbit_eV": 0.0}, "structure": {"cell": {"a": 3.281, "b": 11.45, "c": 11.264}, "sites": [["Au", "4a", 0, 0, 0], ["Au", "4c", 0, 0.2232, 0.25], ["Pb", "4c", 0, 0.4758, 0.25], ["P", "8f", 0, 0.2014, 0.0436]], "relaxed_in": "r²SCAN", "starting_structure": "a measured one from the Crystallography Open Database"}, "ground_state": {"method": "r²SCAN", "program": "dft", "energy_above_hull_meV_per_atom": 0, "band_gap_eV": 0.0, "band_gap_with_spin_orbit_eV": 0.0, "magnetic_order": "none"}, "notes_on_the_results": {"notes": ["When HSE06 is made self-consistent with spin–orbit coupling, there is still no gap."]}, "run_times": {"this_property": ["HSE06 single point with band energies (10 atoms, 96 k-points, bands at 8 k-points): 2.5 min on 16 vCPUs (AMD EPYC).", "r²SCAN+SOC single point with band energies (10 atoms, 180 k-points, with a search for the band edges over many further k-points): 23 s on 16 vCPUs (AMD EPYC).", "HSE06+SOC single point with band energies (10 atoms, 96 k-points, bands at 3 k-points): 8.4 min on 32 vCPUs (AMD EPYC).", "Together these used 5.3 vCPU-hours."]}}